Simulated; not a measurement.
{"subject": "Diffusion of Rh along the Σ5 (310)[001] symmetric tilt boundary of Cu (fcc)", "series": ["Solutes and the host's own atoms diffusing along the Σ5 (310)[001] symmetric tilt boundary of Cu (fcc), in which the moving element changes", "Diffusion of Rh along grain boundaries of Cu (fcc), in which the boundary changes", "Diffusion of Rh along the Σ5 (310)[001] symmetric tilt boundary of metals, in which the host changes"], "method": "Plane-wave PAW r²SCAN, at a cutoff of 450 eV, with no spin–orbit coupling, zero-point energy, tunnelling or entropy. The periodic cell has 160 sites and one defect, 9.1 Å from its images. Its size is fixed, as are the atoms at its second boundary, 11.6 Å away. The perfect crystal's cell has 108 sites, and meshes that are about as dense. A learned potential proposed the defect's forms and the hops between them, some of several atoms at once, within about 4.5 Å of the boundary. An optimiser of ours then relaxed on r²SCAN's forces the forms that might be lowest, and the forms and saddles of the lowest routes, aiming at 0.03 eV/Å, on 4 k-points and with a Gaussian smearing of 0.25 eV. Those runs had no spin. It passed by those of the host's hops that the potential, corrected by the case's DFT results, put about 0.3 eV or more under their route's top. Hops in which atoms pass from site to site in a ring round the cell were left out. Each relaxed hop was traced from end to end, in steps that move no atom by more than about 1 Å, so a short one may have no points but its ends and its top. No frequencies were calculated. Each energy is a single point on 32 k-points, with a search for lower electronic states, extrapolated from a smearing of 0.15 eV. There the program solves a few k-points and interpolates to the rest, and the search's trials take a coarser mesh. The other methods are such single points on r²SCAN's deciding structures, on 32 k-points, scaled to their own volume of Cu: PBEsol (360 eV, lengths × 0.9964) and RPBE (360 eV, lengths × 1.0269). Lengths, charges and moments are r²SCAN's. A route is a chain of hops that carries Rh on without end, at least partly along the named direction, and its migration barrier is its highest point over that defect's lowest form. A guest and its vacancy or extra atom travel together, within about half the cell's width, so routes on which they part are left out. Each activation energy counts from the lowest state in its own cell, so where the boundary binds the mover it can have a higher one than the crystal and still carry more. An activation energy adds the cost of forming that defect from the lowest state of Rh in the same cell, with the host's atoms taken from or given to the perfect crystal.", "known_errors": "In random cases without a gap, a second search, twice as hard and on another potential, changed the easiest direction's value by 0.03 eV on average (2% of the mean value), and by over 0.1 eV in 4 of 32, and the other direction's by 0.02 eV on average (1% of the mean value), and by over 0.1 eV in 3 of 32. In tests, mostly of metals' grain boundaries, a new search in a cell of about twice the area changed the easiest direction's value by 0.15 eV on average (8% of the mean value), and by over 0.1 eV in 7 of 12, and the other direction's by 0.13 eV on average (6% of the mean value), and by over 0.1 eV in 3 of 11. One ordered boundary or interface at 0 K isn't a real one, which is more disordered and has many routes.", "lab_check": "This sort missed its lab check, of activation energies in metals. Differences between guests in one metal were off by 0.41 eV, or 148% of their measured size. Differences between metals' self-diffusion were off by 0.50 eV, or 54% of their measured size. Most guests' measurements are of the triple product, which includes segregation, and were compared with the route's top over the guest in the perfect crystal. The median of three of our higher-energy boundaries stood for a polycrystal. Each was taken in its easiest direction, though a real polycrystal needs the harder ones too.", "clean_boundary": {"method": "r²SCAN", "crystal": "fcc", "sigma": 5, "disorientation_deg": 36.87, "energy_J_m2": 0.972, "excess_volume_A": 0.33, "work_of_separation_J_m2": 2.82, "roomiest_hole_radius_A": 2.03, "roomiest_hole_radius_in_the_bulk_A": 1.79, "repeat_in_coincidence_cells": 1, "found_by": "A search of 1,189 trials on interatomic potentials, ranked by the learned PET-MAD, varied the grains' slide, the boundary's number of atoms and its repeat, at the crystal's composition. r²SCAN relaxed the lowest candidates, and this is the lowest of those that ended soundly, or the simplest that ties with it."}, "in_the_perfect_crystal": [{"defect": "Rh on a site", "searched": {"PET-MAD": {"starts": 5, "forms": 1}, "r²SCAN": {"forms": 1}}, "forms": [{"form": "A", "Rh": {"neighbours_A": {"Cu": [2.56, 2.56, 2.56, 2.56, 2.56, 2.56, 2.56, 2.56, 2.56, 2.56, 2.56, 2.56]}, "next_atom_beyond_those_A": 3.58, "Voronoi_volume_A3": 11.9, "from_the_nearest_Cu_site_A": 0.0, "Bader_charge_e": -0.42}, "over_the_lowest_form_eV": {"r²SCAN": 0.0}}], "lowest_form_over_the_lowest_state_of_Rh_here_eV": {"r²SCAN": 0.0, "PBEsol": 0.0, "RPBE": 0.0}}, {"defect": "Rh in place of Cu, with one Cu vacancy", "searched": {"PET-MAD": {"starts": 20, "forms": 6, "paths": 9}, "r²SCAN": {"forms": 6, "paths": 1}}, "forms": [{"form": "A", "Rh": {"neighbours_A": {"Cu": [2.55, 2.55, 2.55, 2.55, 2.55, 2.55, 2.55, 2.55, 2.56, 2.56, 2.56, 2.56]}, "next_atom_beyond_those_A": 3.57, "Voronoi_volume_A3": 11.8, "from_the_nearest_Cu_site_A": 0.01, "Bader_charge_e": -0.44}, "emptiest_Cu_site_before_it_was_emptied": {"neighbours_A": {"Cu": [2.53, 2.53, 2.53, 2.53, 2.53, 2.53, 2.53, 2.53, 2.53, 2.53, 2.53, 2.53]}, "next_atom_beyond_those_A": 3.58, "Voronoi_volume_A3": 11.4}, "nearest_atom_to_that_site_now_A": 2.5, "Rh_to_that_A": 3.57, "over_the_lowest_form_eV": {"r²SCAN": 0.0}}, {"form": "B", "Rh": {"neighbours_A": {"Cu": [2.55, 2.55, 2.56, 2.56, 2.56, 2.56, 2.56, 2.56, 2.56, 2.56, 2.56, 2.56]}, "next_atom_beyond_those_A": 3.56, "Voronoi_volume_A3": 11.9, "from_the_nearest_Cu_site_A": 0.01, "Bader_charge_e": -0.43}, "emptiest_Cu_site_before_it_was_emptied": {"neighbours_A": {"Cu": [2.53, 2.53, 2.53, 2.53, 2.53, 2.53, 2.53, 2.53, 2.53, 2.53, 2.53, 2.53]}, "next_atom_beyond_those_A": 3.58, "Voronoi_volume_A3": 11.4}, "nearest_atom_to_that_site_now_A": 2.49, "Rh_to_that_A": 5.65, "over_the_lowest_form_eV": {"r²SCAN": 0.03}}, {"form": "C", "Rh": {"neighbours_A": {"Cu": [2.55, 2.55, 2.55, 2.56, 2.56, 2.56, 2.56, 2.56, 2.56, 2.56, 2.56, 2.59]}, "next_atom_beyond_those_A": 3.57, "Voronoi_volume_A3": 11.9, "from_the_nearest_Cu_site_A": 0.01, "Bader_charge_e": -0.42}, "emptiest_Cu_site_before_it_was_emptied": {"neighbours_A": {"Cu": [2.53, 2.53, 2.53, 2.53, 2.53, 2.53, 2.53, 2.53, 2.53, 2.53, 2.53, 2.53]}, "next_atom_beyond_those_A": 3.58, "Voronoi_volume_A3": 11.4}, "nearest_atom_to_that_site_now_A": 2.46, "Rh_to_that_A": 5.05, "over_the_lowest_form_eV": {"r²SCAN": 0.06}}, {"form": "D", "Rh": {"neighbours_A": {"Cu": [2.52, 2.53, 2.53, 2.53, 2.55, 2.55, 2.58, 2.58, 2.58, 2.58, 2.58]}, "next_atom_beyond_those_A": 3.5, "Voronoi_volume_A3": 12.8, "from_the_nearest_Cu_site_A": 0.06, "Bader_charge_e": -0.4}, "emptiest_Cu_site_before_it_was_emptied": {"neighbours_A": {"Cu": [2.53, 2.53, 2.53, 2.53, 2.53, 2.53, 2.53, 2.53, 2.53, 2.53, 2.53, 2.53]}, "next_atom_beyond_those_A": 3.58, "Voronoi_volume_A3": 11.4}, "nearest_atom_to_that_site_now_A": 2.47, "Rh_to_that_A": 2.47, "over_the_lowest_form_eV": {"r²SCAN": 0.07}}], "lowest_form_over_the_lowest_state_of_Rh_here_eV": {"r²SCAN": 1.14, "PBEsol": 1.24, "RPBE": 0.98}, "main_hops": [{"hop": 1, "between_forms": ["D", "D"], "atoms_that_move_A": [["Rh", 2.41]], "Rh_at_the_top": {"neighbours_A": {"Cu": [2.41, 2.41, 2.41, 2.41, 2.72, 2.73, 2.73, 2.73]}, "next_atom_beyond_those_A": 3.28, "Voronoi_volume_A3": 14.8, "Bader_charge_e": -0.29}, "top_over_its_two_ends_eV": {"r²SCAN": [1.18, 1.18]}, "top_over_the_lowest_form_eV": {"r²SCAN": 1.25}}], "lowest_route_in_any_direction": {"hops_in_a_repeat": 5, "repeat_A": 2.53, "highest_hop": 1, "migration_barrier_eV": {"r²SCAN": 1.25, "PBEsol": 1.26, "RPBE": 1.13}}}, {"defect": "Rh as an interstitial, or on a site beside an interstitial Cu atom", "not_calculated": "The learned potential put this defect's forms, and any routes that it found, over 1 eV above another's."}], "at_the_boundary": [{"defect": "Rh on a site", "searched": {"PET-MAD": {"starts": 25, "forms": 9}, "r²SCAN": {"forms": 2}}, "forms": [{"form": "A", "Rh": {"height_A": 0.0, "neighbours_A": {"Cu": [2.62, 2.62, 2.66, 2.66, 2.66, 2.66, 2.82, 2.82, 2.82, 2.83, 2.83, 2.83, 2.86, 2.86]}, "next_atom_beyond_those_A": 3.56, "Voronoi_volume_A3": 14.3, "from_the_nearest_Cu_site_A": 0.02, "Bader_charge_e": -0.28}, "over_the_lowest_form_eV": {"r²SCAN": 0.0}}], "lowest_form_over_the_lowest_state_of_Rh_here_eV": {"r²SCAN": 0.0, "PBEsol": 0.0, "RPBE": 0.0}}, {"defect": "Rh in place of Cu, with one Cu vacancy", "searched": {"PET-MAD": {"starts": 202, "forms": 172, "paths": 266}, "r²SCAN": {"forms": 25, "paths": 20, "further_tops_looked_at": 11}}, "forms": [{"form": "A", "Rh": {"height_A": 0.01, "neighbours_A": {"Cu": [2.59, 2.63, 2.64, 2.65, 2.66, 2.66, 2.8, 2.8, 2.81, 2.82, 2.83, 2.83, 2.86, 2.86]}, "next_atom_beyond_those_A": 3.5, "Voronoi_volume_A3": 14.2, "from_the_nearest_Cu_site_A": 0.03, "Bader_charge_e": -0.28}, "emptiest_Cu_site_before_it_was_emptied": {"height_A": 1.15, "neighbours_A": {"Cu": [2.29, 2.42, 2.44, 2.44, 2.44, 2.51, 2.52, 2.52, 2.65, 2.65]}, "next_atom_beyond_those_A": 3.43, "Voronoi_volume_A3": 11.9}, "nearest_atom_to_that_site_now_A": 1.95, "Rh_to_that_A": 4.62, "over_the_lowest_form_eV": {"r²SCAN": 0.0}}, {"form": "B", "Rh": {"height_A": 0.02, "neighbours_A": {"Cu": [2.56, 2.6, 2.63, 2.64, 2.66, 2.76, 2.77, 2.78, 2.78, 2.78, 2.79, 2.81, 2.82]}, "next_atom_beyond_those_A": 3.48, "Voronoi_volume_A3": 14.3, "from_the_nearest_Cu_site_A": 0.06, "Bader_charge_e": -0.32}, "emptiest_Cu_site_before_it_was_emptied": {"height_A": 1.15, "neighbours_A": {"Cu": [2.29, 2.42, 2.44, 2.44, 2.44, 2.51, 2.52, 2.52, 2.65, 2.65]}, "next_atom_beyond_those_A": 3.43, "Voronoi_volume_A3": 11.9}, "nearest_atom_to_that_site_now_A": 1.92, "Rh_to_that_A": 2.69, "over_the_lowest_form_eV": {"r²SCAN": 0.05}}, {"form": "C", "Rh": {"height_A": 1.39, "neighbours_A": {"Cu": [2.45, 2.48, 2.54, 2.56, 2.57, 2.58, 2.65, 2.67, 2.7, 2.84, 2.87, 3.07]}, "next_atom_beyond_those_A": 3.41, "Voronoi_volume_A3": 13.6, "from_the_nearest_Cu_site_A": 0.22, "Bader_charge_e": -0.35}, "emptiest_Cu_site_before_it_was_emptied": {"height_A": 1.15, "neighbours_A": {"Cu": [2.29, 2.42, 2.44, 2.44, 2.44, 2.51, 2.52, 2.52, 2.65, 2.65]}, "next_atom_beyond_those_A": 3.43, "Voronoi_volume_A3": 11.9}, "nearest_atom_to_that_site_now_A": 1.83, "Rh_to_that_A": 2.36, "over_the_lowest_form_eV": {"r²SCAN": 0.28}}, {"form": "D", "Rh": {"height_A": 2.55, "neighbours_A": {"Cu": [2.47, 2.47, 2.53, 2.53, 2.57, 2.57, 2.59, 2.63, 2.64, 2.65, 2.76]}, "next_atom_beyond_those_A": 3.45, "Voronoi_volume_A3": 13.1, "from_the_nearest_Cu_site_A": 0.17, "Bader_charge_e": -0.4}, "emptiest_Cu_site_before_it_was_emptied": {"height_A": 1.15, "neighbours_A": {"Cu": [2.29, 2.42, 2.44, 2.44, 2.44, 2.51, 2.52, 2.52, 2.65, 2.65]}, "next_atom_beyond_those_A": 3.43, "Voronoi_volume_A3": 11.9}, "nearest_atom_to_that_site_now_A": 1.91, "Rh_to_that_A": 2.28, "over_the_lowest_form_eV": {"r²SCAN": 0.35}}, {"form": "E", "Rh": {"height_A": 0.0, "neighbours_A": {"Cu": [2.46, 2.46, 2.48, 2.49, 2.49, 2.49, 2.56, 2.56, 2.6, 2.62]}, "next_atom_beyond_those_A": 3.46, "Voronoi_volume_A3": 12.2, "from_the_nearest_Cu_site_A": 0.08, "Bader_charge_e": -0.49}, "emptiest_Cu_site_before_it_was_emptied": {"height_A": 0.0, "neighbours_A": {"Cu": [2.41, 2.41, 2.43, 2.43, 2.43, 2.43, 2.51, 2.51, 2.56, 2.56]}, "next_atom_beyond_those_A": 3.46, "Voronoi_volume_A3": 11.4}, "nearest_atom_to_that_site_now_A": 2.29, "Rh_to_that_A": 3.62, "over_the_lowest_form_eV": {"r²SCAN": 0.71}}, {"form": "F", "Rh": {"height_A": 1.26, "neighbours_A": {"Cu": [2.4, 2.46, 2.49, 2.5, 2.58, 2.59, 2.65, 2.67, 2.81, 2.94]}, "next_atom_beyond_those_A": 3.24, "Voronoi_volume_A3": 14.0, "from_the_nearest_Cu_site_A": 0.47, "Bader_charge_e": -0.36}, "emptiest_Cu_site_before_it_was_emptied": {"height_A": 2.71, "neighbours_A": {"Cu": [2.44, 2.44, 2.5, 2.51, 2.51, 2.52, 2.52, 2.54, 2.56, 2.56, 2.56, 2.89]}, "next_atom_beyond_those_A": 3.55, "Voronoi_volume_A3": 11.6}, "nearest_atom_to_that_site_now_A": 2.0, "Rh_to_that_A": 2.03, "over_the_lowest_form_eV": {"r²SCAN": 0.72}}, {"form": "G", "Rh": {"height_A": 0.04, "neighbours_A": {"Cu": [2.45, 2.49, 2.49, 2.5, 2.51, 2.51, 2.55, 2.57, 2.58, 2.61]}, "next_atom_beyond_those_A": 3.46, "Voronoi_volume_A3": 12.3, "from_the_nearest_Cu_site_A": 0.08, "Bader_charge_e": -0.47}, "emptiest_Cu_site_before_it_was_emptied": {"height_A": 2.1, "neighbours_A": {"Cu": [2.41, 2.42, 2.51, 2.51, 2.53, 2.53, 2.55, 2.55, 2.55, 2.55, 2.83, 2.83]}, "next_atom_beyond_those_A": 3.56, "Voronoi_volume_A3": 11.8}, "nearest_atom_to_that_site_now_A": 2.09, "Rh_to_that_A": 4.31, "over_the_lowest_form_eV": {"r²SCAN": 0.9}}, {"form": "H", "Rh": {"height_A": 1.13, "neighbours_A": {"Cu": [2.35, 2.45, 2.48, 2.49, 2.5, 2.53, 2.58, 2.66, 2.72]}, "next_atom_beyond_those_A": 3.41, "Voronoi_volume_A3": 13.6, "from_the_nearest_Cu_site_A": 0.08, "Bader_charge_e": -0.41}, "emptiest_Cu_site_before_it_was_emptied": {"height_A": 1.56, "neighbours_A": {"Cu": [2.43, 2.43, 2.52, 2.52, 2.53, 2.53, 2.53, 2.55, 2.55, 2.56, 2.82, 3.13]}, "next_atom_beyond_those_A": 3.55, "Voronoi_volume_A3": 12.2}, "nearest_atom_to_that_site_now_A": 2.21, "Rh_to_that_A": 2.5, "over_the_lowest_form_eV": {"r²SCAN": 0.92}}], "lowest_form_over_the_lowest_state_of_Rh_here_eV": {"r²SCAN": 0.69, "PBEsol": 0.75, "RPBE": 0.58}, "main_hops": [{"hop": 1, "between_forms": ["D", "one that isn't listed"], "atoms_that_move_A": [["Cu", 2.55]], "Cu_at_the_top": {"height_A": 0.56, "neighbours_A": {"Cu": [2.28, 2.29, 2.3, 2.56, 2.57, 2.59, 2.63]}, "next_atom_beyond_those_A": 3.03, "Voronoi_volume_A3": 13.9, "Bader_charge_e": 0.03}, "top_over_the_lowest_form_eV": {"r²SCAN": 0.93}}, {"hop": 2, "between_forms": ["one that isn't listed", "F"], "atoms_that_move_A": [["Cu", 1.92]], "Cu_at_the_top": {"height_A": 1.89, "neighbours_A": {"Cu": [2.3, 2.39, 2.44, 2.58, 2.69, 2.77, 2.82], "Rh": [2.47]}, "next_atom_beyond_those_A": 3.13, "Voronoi_volume_A3": 14.3, "Bader_charge_e": 0.07}, "top_over_the_lowest_form_eV": {"r²SCAN": 0.94}}, {"hop": 3, "between_forms": ["one that isn't listed", "one that isn't listed"], "atoms_that_move_A": [["Cu", 2.36], ["Cu", 2.3]], "Cu_at_the_top": {"height_A": 1.86, "neighbours_A": {"Cu": [2.31, 2.4, 2.42, 2.43, 2.51, 2.71, 2.77, 2.79]}, "next_atom_beyond_those_A": 3.13, "Voronoi_volume_A3": 14.2, "Bader_charge_e": 0.05}, "top_over_the_lowest_form_eV": {"r²SCAN": 0.95}}, {"hop": 4, "between_forms": ["D", "F"], "atoms_that_move_A": [["Rh", 1.86]], "Rh_at_the_top": {"height_A": 1.73, "neighbours_A": {"Cu": [2.39, 2.48, 2.48, 2.49, 2.56, 2.67, 2.79, 2.81]}, "next_atom_beyond_those_A": 3.09, "Voronoi_volume_A3": 14.8, "Bader_charge_e": -0.32}, "top_over_its_two_ends_eV": {"r²SCAN": [0.63, 0.26]}, "top_over_the_lowest_form_eV": {"r²SCAN": 0.99}}, {"hop": 5, "between_forms": ["C", "H"], "atoms_that_move_A": [["Rh", 2.34]], "Rh_at_the_top": {"height_A": 1.11, "neighbours_A": {"Cu": [2.37, 2.42, 2.48, 2.49, 2.63, 2.66, 2.67, 2.73, 2.85]}, "next_atom_beyond_those_A": 3.26, "Voronoi_volume_A3": 14.5, "Bader_charge_e": -0.36}, "top_over_its_two_ends_eV": {"r²SCAN": [0.73, 0.1]}, "top_over_the_lowest_form_eV": {"r²SCAN": 1.01}}, {"hop": 6, "between_forms": ["one that isn't listed", "one that isn't listed"], "atoms_that_move_A": [["Cu", 2.03]], "Cu_at_the_top": {"height_A": 1.81, "neighbours_A": {"Cu": [2.32, 2.4, 2.41, 2.45, 2.5, 2.76, 2.78, 2.8]}, "next_atom_beyond_those_A": 3.09, "Voronoi_volume_A3": 14.3, "Bader_charge_e": 0.05}, "top_over_the_lowest_form_eV": {"r²SCAN": 1.06}}, {"hop": 7, "between_forms": ["one that isn't listed", "one that isn't listed"], "atoms_that_move_A": [["Cu", 2.3], ["Cu", 2.27]], "Cu_at_the_top": {"height_A": 1.01, "neighbours_A": {"Cu": [2.37, 2.38, 2.44, 2.45, 2.45]}, "next_atom_beyond_those_A": 2.88, "Voronoi_volume_A3": 14.5, "Bader_charge_e": 0.07}, "top_over_the_lowest_form_eV": {"r²SCAN": 1.09}}, {"hop": 8, "between_forms": ["one that isn't listed", "one that isn't listed"], "atoms_that_move_A": [["Cu", 1.97]], "Cu_at_the_top": {"height_A": 1.03, "neighbours_A": {"Cu": [2.35, 2.35, 2.49, 2.49], "Rh": [2.52]}, "next_atom_beyond_those_A": 2.81, "Voronoi_volume_A3": 14.7, "Bader_charge_e": 0.08}, "top_over_the_lowest_form_eV": {"r²SCAN": 1.11}}, {"hop": 9, "between_forms": ["G", "E"], "atoms_that_move_A": [["Cu", 2.05]], "Cu_at_the_top": {"height_A": 0.96, "neighbours_A": {"Cu": [2.37, 2.37, 2.44, 2.45, 2.46]}, "next_atom_beyond_those_A": 2.93, "Voronoi_volume_A3": 14.6, "Bader_charge_e": 0.06}, "top_over_its_two_ends_eV": {"r²SCAN": [0.25, 0.44]}, "top_over_the_lowest_form_eV": {"r²SCAN": 1.15}}], "lowest_route_along_[001]": {"hops_in_a_repeat": 12, "repeat_A": {"[001]": 3.58, "[1-30]": 0.0}, "highest_hop": 4, "migration_barrier_eV": {"r²SCAN": 0.99, "PBEsol": 1.01, "RPBE": 0.85}}, "lowest_route_along_[1-30]": {"hops_in_a_repeat": 19, "repeat_A": {"[001]": 0.0, "[1-30]": 5.65}, "highest_hop": 9, "migration_barrier_eV": {"r²SCAN": 1.15, "PBEsol": 1.19, "RPBE": 0.92}}}, {"defect": "Rh as an interstitial, or on a site beside an interstitial Cu atom", "searched": {"PET-MAD": {"starts": 131, "forms": 56, "paths": 696}, "r²SCAN": {"forms": 11, "paths": 7, "further_tops_looked_at": 12}}, "forms": [{"form": "A", "Rh": {"height_A": 0.0, "neighbours_A": {"Cu": [2.64, 2.64, 2.65, 2.65, 2.66, 2.66, 2.82, 2.83, 2.84, 2.85, 2.87, 2.88, 2.88, 2.89]}, "next_atom_beyond_those_A": 3.5, "Voronoi_volume_A3": 14.5, "from_the_nearest_Cu_site_A": 0.05, "Bader_charge_e": -0.26}, "Cu_atom_farthest_off_a_site": {"height_A": 0.02, "neighbours_A": {"Cu": [2.3, 2.31, 2.31, 2.35, 2.35, 2.35, 2.35, 2.52, 2.52, 2.73, 2.78]}, "next_atom_beyond_those_A": 3.77, "Voronoi_volume_A3": 10.3, "from_the_nearest_Cu_site_A": 1.94}, "Rh_to_that_A": 3.77, "host_atoms_well_off_their_sites": 1, "over_the_lowest_form_eV": {"r²SCAN": 0.0}}, {"form": "B", "Rh": {"height_A": 0.01, "neighbours_A": {"Cu": [2.58, 2.61, 2.62, 2.62, 2.64, 2.64, 2.77, 2.78, 2.79, 2.8, 2.83, 2.84, 2.95, 2.97]}, "next_atom_beyond_those_A": 3.53, "Voronoi_volume_A3": 14.0, "from_the_nearest_Cu_site_A": 0.07, "Bader_charge_e": -0.3}, "Cu_atom_farthest_off_a_site": {"height_A": 0.01, "neighbours_A": {"Cu": [2.3, 2.3, 2.31, 2.33, 2.33, 2.33, 2.34, 2.48, 2.54, 2.77, 2.78]}, "next_atom_beyond_those_A": 3.73, "Voronoi_volume_A3": 10.2, "from_the_nearest_Cu_site_A": 1.95}, "Rh_to_that_A": 4.16, "host_atoms_well_off_their_sites": 1, "over_the_lowest_form_eV": {"r²SCAN": 0.04}}, {"form": "C", "Rh": {"height_A": 1.69, "neighbours_A": {"Cu": [2.42, 2.49, 2.5, 2.5, 2.53, 2.53, 2.56, 2.56, 2.6, 2.7, 2.7, 2.85]}, "next_atom_beyond_those_A": 3.36, "Voronoi_volume_A3": 12.0, "from_the_nearest_Cu_site_A": 0.15, "Bader_charge_e": -0.4}, "Cu_atom_farthest_off_a_site": {"height_A": 0.22, "neighbours_A": {"Cu": [2.29, 2.3, 2.32, 2.32, 2.38, 2.38, 2.52, 2.6, 2.61], "Rh": [2.42]}, "next_atom_beyond_those_A": 3.05, "Voronoi_volume_A3": 10.5, "from_the_nearest_Cu_site_A": 1.91}, "Rh_to_that_A": 2.42, "host_atoms_well_off_their_sites": 1, "over_the_lowest_form_eV": {"r²SCAN": 0.41}}, {"form": "D", "Rh": {"height_A": 1.13, "neighbours_A": {"Cu": [2.42, 2.44, 2.44, 2.47, 2.49, 2.55, 2.58, 2.6, 2.62, 2.83, 2.85]}, "next_atom_beyond_those_A": 3.24, "Voronoi_volume_A3": 12.5, "from_the_nearest_Cu_site_A": 0.25, "Bader_charge_e": -0.41}, "Cu_atom_farthest_off_a_site": {"height_A": 0.11, "neighbours_A": {"Cu": [2.29, 2.32, 2.32, 2.33, 2.34, 2.34, 2.5, 2.56, 2.68, 2.92], "Rh": [2.44]}, "next_atom_beyond_those_A": 3.72, "Voronoi_volume_A3": 10.4, "from_the_nearest_Cu_site_A": 1.95}, "Rh_to_that_A": 2.44, "host_atoms_well_off_their_sites": 1, "over_the_lowest_form_eV": {"r²SCAN": 0.55}}, {"form": "E", "Rh": {"height_A": 0.51, "neighbours_A": {"Cu": [2.41, 2.41, 2.41, 2.43, 2.52, 2.55, 2.59, 2.65, 2.67, 2.73, 2.92]}, "next_atom_beyond_those_A": 3.22, "Voronoi_volume_A3": 12.4, "from_the_nearest_Cu_site_A": 1.51, "Bader_charge_e": -0.41}, "host_atoms_well_off_their_sites": 1, "over_the_lowest_form_eV": {"r²SCAN": 0.94}}, {"form": "F", "Rh": {"height_A": 1.67, "neighbours_A": {"Cu": [2.43, 2.44, 2.46, 2.5, 2.52, 2.55, 2.58, 2.61, 2.66, 2.7, 2.94]}, "next_atom_beyond_those_A": 3.37, "Voronoi_volume_A3": 12.6, "from_the_nearest_Cu_site_A": 1.4, "Bader_charge_e": -0.41}, "host_atoms_well_off_their_sites": 3, "over_the_lowest_form_eV": {"r²SCAN": 1.03}}], "lowest_form_over_the_lowest_state_of_Rh_here_eV": {"r²SCAN": 0.31, "PBEsol": 0.3, "RPBE": 0.28}, "main_hops": [{"hop": 1, "between_forms": ["E", "D"], "atoms_that_move_A": [["Rh", 1.32], ["Cu", 0.9]], "Rh_at_the_top": {"height_A": 0.51, "neighbours_A": {"Cu": [2.41, 2.41, 2.41, 2.43, 2.52, 2.55, 2.59, 2.65, 2.67, 2.73, 2.92]}, "next_atom_beyond_those_A": 3.22, "Voronoi_volume_A3": 12.4, "Bader_charge_e": -0.41}, "top": "Its higher end, as no barrier was found between the two.", "top_over_its_two_ends_eV": {"r²SCAN": [0.0, 0.39]}, "top_over_the_lowest_form_eV": {"r²SCAN": 0.94}}, {"hop": 2, "between_forms": ["E", "E"], "atoms_that_move_A": [["Cu", 1.23], ["Cu", 1.23], ["Rh", 0.85]], "Rh_at_the_top": {"height_A": 0.45, "neighbours_A": {"Cu": [2.38, 2.4, 2.43, 2.49, 2.5, 2.54, 2.54, 2.6, 2.65, 2.66]}, "next_atom_beyond_those_A": 3.12, "Voronoi_volume_A3": 12.2, "Bader_charge_e": -0.43}, "top_over_its_two_ends_eV": {"r²SCAN": [0.03, 0.03]}, "top_over_the_lowest_form_eV": {"r²SCAN": 0.97}}, {"hop": 3, "between_forms": ["D", "D"], "atoms_that_move_A": [["Cu", 2.06], ["Cu", 2.06]], "Cu_at_the_top": {"height_A": 0.62, "neighbours_A": {"Cu": [2.3, 2.34, 2.37, 2.43, 2.51, 2.57, 2.72, 2.74, 2.81], "Rh": [2.37]}, "next_atom_beyond_those_A": 3.05, "Voronoi_volume_A3": 11.9, "Bader_charge_e": 0.01}, "top_over_its_two_ends_eV": {"r²SCAN": [0.47, 0.47]}, "top_over_the_lowest_form_eV": {"r²SCAN": 1.02}}, {"hop": 4, "between_forms": ["one that isn't listed", "F"], "atoms_that_move_A": [["Rh", 1.39], ["Cu", 1.35], ["Cu", 1.28], ["Cu", 0.95]], "Rh_at_the_top": {"height_A": 1.89, "neighbours_A": {"Cu": [2.42, 2.42, 2.44, 2.44, 2.52, 2.57, 2.62, 2.64, 2.68, 2.92]}, "next_atom_beyond_those_A": 3.2, "Voronoi_volume_A3": 12.7, "Bader_charge_e": -0.4}, "top_over_the_lowest_form_eV": {"r²SCAN": 1.18}}, {"hop": 5, "between_forms": ["C", "F"], "atoms_that_move_A": [["Cu", 1.38], ["Rh", 1.33], ["Cu", 1.21], ["Cu", 0.99]], "Rh_at_the_top": {"height_A": 1.59, "neighbours_A": {"Cu": [2.45, 2.46, 2.46, 2.48, 2.48, 2.48, 2.52, 2.61, 2.7, 2.87]}, "next_atom_beyond_those_A": 3.07, "Voronoi_volume_A3": 12.6, "Bader_charge_e": -0.41}, "top_over_its_two_ends_eV": {"r²SCAN": [0.83, 0.21]}, "top_over_the_lowest_form_eV": {"r²SCAN": 1.23}}], "lowest_route_along_[001]": {"hops_in_a_repeat": 4, "repeat_A": {"[001]": 3.58, "[1-30]": 0.0}, "highest_hop": 3, "migration_barrier_eV": {"r²SCAN": 1.02, "PBEsol": 1.04, "RPBE": 0.76}}, "lowest_route_along_[1-30]": {"highest_hop": 5, "migration_barrier_eV": {"r²SCAN": 1.23, "PBEsol": 1.28, "RPBE": 0.98}}}], "result": {"in the perfect crystal": {"carried_in_r²SCAN_by": "Rh in place of Cu, with one Cu vacancy", "activation_energy_eV": {"r²SCAN": 2.38, "PBEsol": 2.5, "RPBE": 2.11}}, "along [001]": {"carried_in_r²SCAN_by": "Rh as an interstitial, or on a site beside an interstitial Cu atom", "activation_energy_eV": {"r²SCAN": 1.33, "PBEsol": 1.34, "RPBE": 1.05}}, "along [1-30]": {"carried_in_r²SCAN_by": "Rh as an interstitial, or on a site beside an interstitial Cu atom", "activation_energy_eV": {"r²SCAN": 1.54, "PBEsol": 1.58, "RPBE": 1.27}}, "segregation_energy_eV_negative_if_bound": {"r²SCAN": -0.26, "PBEsol": -0.26, "RPBE": -0.12}, "easiest_top_over_the_lowest_state_in_the_perfect_crystal_eV": {"r²SCAN": 1.07, "PBEsol": 1.09, "RPBE": 0.92}, "easiest_direction_less_the_perfect_crystal_eV": {"r²SCAN": -1.05, "PBEsol": -1.16, "RPBE": -1.06}, "agreement": "The methods agree on the sign. In r²SCAN, PBEsol and RPBE the activation energy is lower along the boundary. They span 0.11 eV, or 9% of the largest.", "with_the_segregation_energy_counted": {"about": "That difference plus the segregation energy is the change in the activation energy of the flux of Rh, while it's dilute and in equilibrium with the perfect crystal. A strongly bound one soon fills its sites, and then gains less.", "easiest_direction_less_the_perfect_crystal_eV": {"r²SCAN": -1.31, "PBEsol": -1.41, "RPBE": -1.19}, "agreement": "The methods agree on the sign. In r²SCAN, PBEsol and RPBE that flux has a lower activation energy along the boundary. They span 0.22 eV, or 16% of the largest."}, "log10_rates": {"about": "The common logarithm of (kT/h) exp(−E/kT), per second, with that activation energy as E. The prefactor is assumed, and entropies and correlation are left out, so it may be off by a few powers of ten.", "at_100_C": {"easiest direction": {"r²SCAN": -5.1, "PBEsol": -5.2, "RPBE": -1.3, "spread": 3.9}, "perfect crystal": {"r²SCAN": -19.3, "PBEsol": -20.9, "RPBE": -15.6, "spread": 5.3}}, "at_400_C": {"easiest direction": {"r²SCAN": 3.2, "PBEsol": 3.1, "RPBE": 5.3, "spread": 2.2}, "perfect crystal": {"r²SCAN": -4.7, "PBEsol": -5.6, "RPBE": -2.7, "spread": 2.9}}}}, "structures": {"of": "Rh as an interstitial, or on a site beside an interstitial Cu atom, at the boundary, relaxed in r²SCAN", "cell_A": [[7.1513, 5.6536, 0.0], [-7.1513, 5.6536, 0.0], [0.0, 0.0, 23.2678]], "boundary_at_z_A": 11.63, "symbols": "Cu Cu Cu Cu Cu Cu Cu Cu Cu Cu Cu Cu Cu Cu Cu Cu Cu Cu Cu Cu Cu Cu Cu Cu Cu Cu Cu Cu Cu Cu Cu Cu Cu Cu Cu Cu Cu Cu Cu Cu Cu Cu Cu Cu Cu Cu Cu Cu Cu Cu Cu Cu Cu Cu Cu Cu Cu Cu Cu Cu Cu Cu Cu Cu Cu Cu Cu Cu Cu Cu Cu Cu Cu Cu Cu Cu Cu Cu Cu Cu Cu Cu Cu Cu Cu Cu Cu Cu Cu Cu Cu Cu Cu Cu Cu Cu Cu Cu Cu Cu Cu Cu Cu Cu Cu Cu Cu Cu Cu Cu Cu Cu Cu Cu Cu Cu Cu Cu Cu Cu Cu Cu Cu Cu Cu Cu Cu Cu Cu Cu Cu Cu Cu Cu Cu Cu Cu Cu Cu Cu Cu Cu Cu Cu Cu Cu Cu Cu Cu Cu Cu Cu Cu Cu Cu Cu Cu Cu Cu Cu Rh", "lowest_form_A": [[-0.89, 10.37, 0.0], [-2.68, 6.55, 0.0], [-2.68, 8.78, 1.15], [-0.89, 7.06, 1.56], [-0.89, 7.06, 21.7], [-2.68, 8.78, 22.12], [2.68, 4.71, 0.0], [0.89, 0.9, 0.0], [0.89, 3.13, 1.15], [2.68, 1.4, 1.56], [2.68, 1.4, 21.7], [0.89, 3.13, 22.12], [2.68, 10.37, 0.0], [0.89, 6.55, 0.0], [0.89, 8.78, 1.15], [2.68, 7.06, 1.56], [2.68, 7.06, 21.7], [0.89, 8.78, 22.12], [6.26, 10.37, 0.0], [4.47, 6.55, 0.0], [4.47, 8.78, 1.15], [6.26, 7.06, 1.56], [6.26, 7.06, 21.7], [4.47, 8.78, 22.12], [-2.68, 11.01, 2.09], [-0.89, 9.35, 2.7], [-2.68, 7.61, 3.28], [-0.89, 5.93, 3.82], [-2.68, 9.89, 4.38], [-0.89, 8.19, 4.96], [-2.67, 6.49, 5.53], [-0.9, 10.45, 6.07], [-2.68, 8.76, 6.62], [-0.86, 7.05, 7.24], [-2.69, 11.01, 7.76], [-0.9, 9.34, 8.31], [-2.71, 7.59, 8.83], [-0.89, 5.9, 9.52], [-2.67, 9.91, 10.01], [-1.08, 8.11, 10.45], [-2.76, 6.49, 11.63], [-0.86, 10.33, 11.63], [-1.1, 8.12, 12.81], [-2.68, 9.92, 13.26], [-0.89, 5.91, 13.74], [-2.71, 7.6, 14.45], [-0.9, 9.35, 14.95], [-2.69, 11.02, 15.5], [-0.86, 7.06, 16.02], [-2.68, 8.76, 16.64], [-0.9, 10.46, 17.2], [-2.67, 6.5, 17.74], [-0.89, 8.19, 18.3], [-2.68, 9.9, 18.89], [-0.89, 5.93, 19.45], [-2.68, 7.61, 19.98], [-0.89, 9.35, 20.57], [-2.68, 11.01, 21.17], [0.89, 5.36, 2.09], [2.68, 3.7, 2.7], [0.9, 1.96, 3.27], [2.69, 0.28, 3.82], [0.9, 4.24, 4.38], [2.68, 2.54, 4.95], [0.89, 0.84, 5.49], [2.67, 4.8, 6.08], [0.9, 3.09, 6.65], [2.67, 1.4, 7.2], [0.9, 5.36, 7.82], [2.67, 3.67, 8.32], [0.9, 1.91, 8.96], [2.72, 0.29, 9.51], [0.9, 4.17, 10.09], [2.74, 2.5, 10.48], [0.9, -1.24, 13.37], [2.76, 4.69, 11.63], [2.75, 2.52, 12.79], [0.9, 4.19, 13.16], [2.72, 0.31, 13.75], [0.9, 1.92, 14.31], [2.67, 3.68, 14.94], [0.9, 5.38, 15.44], [2.67, 1.4, 16.07], [0.9, 3.1, 16.61], [2.67, 4.81, 17.18], [0.9, 0.85, 17.77], [2.68, 2.54, 18.32], [0.9, 4.24, 18.89], [2.69, 0.28, 19.45], [0.9, 1.96, 19.99], [2.68, 3.7, 20.57], [0.9, 5.36, 21.17], [0.89, 11.01, 2.1], [2.68, 9.35, 2.7], [0.89, 7.6, 3.28], [2.68, 5.93, 3.82], [0.89, 9.89, 4.38], [2.68, 8.19, 4.96], [0.9, 6.49, 5.53], [2.69, 10.45, 6.07], [0.9, 8.75, 6.66], [2.66, 7.05, 7.24], [0.9, 11.04, 7.72], [2.69, 9.34, 8.31], [0.9, 7.63, 9.02], [2.69, 5.9, 9.51], [0.9, 10.04, 9.9], [2.88, 8.1, 10.46], [0.9, 6.23, 11.58], [2.66, 10.33, 11.63], [2.9, 8.11, 12.81], [0.9, 8.53, 11.65], [2.68, 5.91, 13.74], [0.9, 7.64, 14.24], [2.69, 9.35, 14.95], [0.9, 11.05, 15.55], [2.66, 7.06, 16.02], [0.9, 8.76, 16.6], [2.69, 10.46, 17.2], [0.9, 6.49, 17.73], [2.68, 8.19, 18.3], [0.9, 9.89, 18.88], [2.68, 5.93, 19.45], [0.9, 7.61, 19.98], [2.68, 9.35, 20.57], [0.9, 11.01, 21.17], [4.47, 11.01, 2.09], [6.26, 9.35, 2.7], [4.47, 7.61, 3.28], [6.25, 5.93, 3.82], [4.47, 9.89, 4.38], [6.26, 8.19, 4.95], [4.46, 6.49, 5.53], [6.27, 10.45, 6.08], [4.47, 8.76, 6.62], [6.28, 7.05, 7.2], [4.48, 11.01, 7.76], [6.28, 9.32, 8.32], [4.5, 7.59, 8.82], [6.23, 5.95, 9.52], [4.47, 9.91, 10.01], [6.2, 8.15, 10.48], [4.55, 6.49, 11.63], [6.19, 10.34, 11.63], [6.2, 8.17, 12.79], [4.47, 9.92, 13.26], [6.22, 5.96, 13.75], [4.51, 7.6, 14.45], [6.28, 9.34, 14.94], [4.48, 11.02, 15.5], [6.28, 7.06, 16.07], [4.48, 8.76, 16.64], [6.27, 10.46, 17.19], [4.46, 6.5, 17.74], [6.26, 8.2, 18.32], [4.47, 9.9, 18.89], [6.25, 5.93, 19.45], [4.47, 7.61, 19.98], [6.26, 9.35, 20.57], [4.47, 11.01, 21.17], [0.9, 0.99, 11.64]], "top_of_the_easiest_route_A": [[-0.89, 10.37, 0.0], [-2.68, 6.55, 0.0], [-2.68, 8.78, 1.15], [-0.89, 7.06, 1.56], [-0.89, 7.06, 21.7], [-2.68, 8.78, 22.12], [2.68, 4.71, 0.0], [0.89, 0.9, 0.0], [0.89, 3.13, 1.15], [2.68, 1.4, 1.56], [2.68, 1.4, 21.7], [0.89, 3.13, 22.12], [2.68, 10.37, 0.0], [0.89, 6.55, 0.0], [0.89, 8.78, 1.15], [2.68, 7.06, 1.56], [2.68, 7.06, 21.7], [0.89, 8.78, 22.12], [6.26, 10.37, 0.0], [4.47, 6.55, 0.0], [4.47, 8.78, 1.15], [6.26, 7.06, 1.56], [6.26, 7.06, 21.7], [4.47, 8.78, 22.12], [-2.69, 11.0, 2.08], [-0.89, 9.32, 2.69], [-2.68, 7.57, 3.27], [-0.89, 5.88, 3.81], [-2.68, 9.84, 4.35], [-0.89, 8.12, 4.93], [-2.68, 6.42, 5.51], [-0.89, 10.38, 6.02], [-2.69, 8.67, 6.59], [-0.89, 6.96, 7.19], [-2.67, 10.92, 7.74], [-0.89, 9.27, 8.22], [-2.75, 7.46, 8.77], [-0.89, 5.68, 9.37], [-2.63, 9.79, 10.0], [-2.75, 6.24, 11.26], [-0.88, 10.39, 11.7], [0.4, 8.3, 12.26], [-2.75, 10.24, 13.36], [-0.89, 6.27, 13.51], [-2.71, 7.78, 14.48], [-0.89, 9.43, 14.86], [-2.69, 11.14, 15.56], [-0.89, 7.17, 16.03], [-2.68, 8.86, 16.66], [-0.89, 10.53, 17.19], [-2.67, 6.56, 17.73], [-0.89, 8.26, 18.32], [-2.68, 9.95, 18.9], [-0.89, 5.97, 19.44], [-2.68, 7.64, 19.98], [-0.89, 9.38, 20.58], [-2.68, 11.02, 21.18], [0.89, 5.34, 2.09], [2.68, 3.67, 2.69], [0.89, 1.92, 3.27], [2.68, 0.23, 3.8], [0.89, 4.18, 4.37], [2.68, 2.47, 4.93], [0.88, 0.76, 5.49], [2.69, 4.71, 6.05], [0.9, 3.0, 6.62], [2.65, 1.3, 7.16], [0.92, 5.22, 7.74], [2.7, 3.56, 8.3], [0.93, 1.83, 8.92], [2.65, 0.15, 9.46], [0.96, 4.04, 10.05], [2.78, 2.38, 10.51], [0.9, 0.96, 11.62], [2.79, 4.68, 11.61], [2.62, 2.62, 12.83], [0.86, 4.35, 13.17], [2.81, 0.42, 13.72], [0.89, 2.02, 14.37], [2.63, 3.82, 14.96], [0.84, 5.48, 15.44], [2.68, 1.49, 16.06], [0.88, 3.19, 16.62], [2.66, 4.88, 17.2], [0.9, 0.91, 17.77], [2.68, 2.6, 18.31], [0.89, 4.29, 18.89], [2.69, 0.32, 19.45], [0.9, 1.99, 19.99], [2.68, 3.72, 20.58], [0.89, 5.37, 21.17], [0.9, 11.0, 2.08], [2.69, 9.32, 2.69], [0.89, 7.57, 3.27], [2.68, 5.88, 3.81], [0.9, 9.84, 4.35], [2.69, 8.13, 4.93], [0.9, 6.42, 5.51], [2.68, 10.36, 6.05], [0.9, 8.67, 6.59], [2.72, 6.95, 7.16], [0.89, 10.92, 7.74], [2.67, 9.21, 8.3], [0.97, 7.45, 8.77], [2.73, 5.8, 9.46], [0.85, 9.78, 10.0], [2.59, 8.03, 10.51], [0.96, 6.23, 11.25], [2.58, 10.34, 11.61], [2.76, 8.27, 12.84], [0.97, 10.24, 13.37], [2.56, 6.07, 13.71], [0.93, 7.78, 14.48], [2.74, 9.47, 14.96], [0.91, 11.13, 15.56], [2.69, 7.14, 16.06], [0.9, 8.86, 16.66], [2.71, 10.54, 17.2], [0.89, 6.56, 17.73], [2.69, 8.26, 18.31], [0.9, 9.95, 18.9], [2.67, 5.97, 19.45], [0.9, 7.64, 19.98], [2.68, 9.38, 20.58], [0.9, 11.02, 21.18], [4.47, 11.0, 2.09], [6.26, 9.32, 2.7], [4.47, 7.57, 3.27], [6.26, 5.89, 3.79], [4.47, 9.84, 4.37], [6.26, 8.12, 4.95], [4.48, 6.41, 5.49], [6.26, 10.37, 6.07], [4.47, 8.65, 6.62], [6.26, 6.94, 7.21], [4.45, 10.88, 7.74], [6.26, 9.16, 8.29], [4.44, 7.48, 8.92], [6.26, 5.84, 9.51], [4.41, 9.7, 10.05], [6.26, 8.06, 10.46], [4.48, 6.62, 11.62], [6.26, 10.32, 11.56], [6.26, 8.22, 12.77], [4.51, 10.01, 13.17], [6.26, 6.07, 13.79], [4.48, 7.67, 14.37], [6.26, 9.45, 14.89], [4.53, 11.14, 15.44], [6.26, 7.16, 16.07], [4.49, 8.84, 16.62], [6.26, 10.53, 17.18], [4.47, 6.57, 17.77], [6.26, 8.25, 18.32], [4.48, 9.94, 18.89], [6.26, 5.97, 19.46], [4.47, 7.64, 19.99], [6.26, 9.38, 20.58], [4.47, 11.02, 21.17], [-2.17, 8.31, 12.26], [-0.89, 7.92, 10.3]]}, "run_times": ["search for forms and paths on the learned potential PET-MAD, 22 runs (107 to 161 atoms): 2 to 3,417 s each on 8 vCPUs (AMD EPYC, Intel Xeon).", "search for forms and paths on the learned potential PET-MAD, 2 runs (159 to 161 atoms): 1,539 to 3,744 s each on 16 vCPUs (AMD EPYC, Intel Xeon).", "force constants on the learned potential PET-MAD, from which DFT's optimiser starts, 28 runs (159 to 161 atoms): 45 to 202 s each on 8 vCPUs (AMD EPYC, Intel Xeon).", "r²SCAN relaxations of forms, paths and saddles in the DFT code, 35 runs (159 to 161 atoms): 12 to 113 s each on one H100.", "r²SCAN single point, with a search for lower electronic states, in the DFT code, 34 runs (107 to 161 atoms): 34 to 72 s each on one H100.", "PBEsol stresses of the perfect crystal, for its lattice, in the DFT code (1 atoms): 4 s on 16 vCPUs (AMD EPYC).", "PBEsol single point, with a search for lower electronic states, in the DFT code, 13 runs (159 to 161 atoms): 27 to 33 s each on one H100.", "RPBE stresses of the perfect crystal, for its lattice, in the DFT code (1 atoms): 5 s on 16 vCPUs (AMD EPYC).", "RPBE single point, with a search for lower electronic states, in the DFT code, 13 runs (159 to 161 atoms): 29 to 43 s each on one H100.", "r²SCAN single point, with a search for lower electronic states, in the DFT code, 2 runs (108 to 160 atoms): 371 to 796 s each on 16 vCPUs (AMD EPYC).", "PBEsol single point, with a search for lower electronic states, in the DFT code (160 atoms): 453 s on 16 vCPUs (AMD EPYC).", "RPBE single point, with a search for lower electronic states, in the DFT code (160 atoms): 482 s on 16 vCPUs (AMD EPYC).", "r²SCAN relaxations of forms, paths and saddles in the DFT code, 7 runs (107 to 108 atoms): 177 to 686 s each on 8 vCPUs (AMD EPYC 9755).", "PBEsol single point, with a search for lower electronic states, in the DFT code, 5 runs (107 to 108 atoms): 311 to 876 s each on 8 vCPUs (AMD EPYC, AMD EPYC 9755).", "RPBE single point, with a search for lower electronic states, in the DFT code, 5 runs (107 to 108 atoms): 339 to 946 s each on 8 vCPUs (AMD EPYC, AMD EPYC 9755)."]}